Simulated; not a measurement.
{"material": "amorphous SiO₂/largely crystalline HfO₂ with an oxide layer of Mo, at 3.6×10¹⁴ cations/cm²", "family": "thinner and thicker dipole layers between amorphous silica and largely crystalline hafnia", "design": {"dopant": "Mo", "codopant": null, "share": 50, "cations": 4}, "added_cations_1e14_per_cm2": {"Mo": 3.63}, "method": "Learned potentials made this structure. NEP89 quenched the two films, and PET-MAD relaxed them, and then, with every mass set to 25 u, melted the middle of the stack at 5000 K, held it at 3200 K for 4.5 ps, cooled it to 1400 K in 9 ps and then to 100 K, and relaxed it. r²SCAN at 500 eV (PAW, Γ point, dipole correction) then relaxed it for up to 12 steps, towards 0.12 eV/Å. Atoms tagged 0 stayed where the potentials put them, and those tagged 2 moved as one body. The undoped stacks' and crystalline oxides' values were calculated beforehand in the DFT code, with the same PAW files. A threshold shift is the vacuum step of a blank, which is the same stack with a layer of HfO₂, less this stack's. The blank's layer has as many cations as this one. What HSE06 adds to the blank is taken from a blank with eight. No cell was tested for whether bonds still join the silica to the hafnia.", "check_against_measurements": "At this dose the method failed its check. With La, Al and Y, mean shifts from the blank were 0.165 V off, where predicting no shift gives 0.166, though the three came out in the measured order. From the stack with no layer, which wasn't the check's zero, they were 0.05 V off. The measured values were interpolated or scaled from other doses, and the other elements and quantities are unchecked at this one. No measured shift was compared for Mo.", "limits": "There is no silicon channel, gate metal or fixed charge, and the layer was put at the interface by hand. The potentials have no explicit long-range electrostatics. PET-MAD's energies favour large dipoles more than r²SCAN's do, so it probably exaggerates differences between layers. The slab's free faces can set its gap. The melt's height is fixed by an assumed volume for each oxide, which the added thickness mostly repeats.", "note": "This is one small glass. Its step scatters from glass to glass by 0.6 to 1.2 V, depending on the layer, so only the mean of many is a prediction. A state's shares are as the DFT code divides it among the atoms, and another division would give other shares.", "zero_of_the_shifts": "The blank only adds HfO₂ to HfO₂, which should shift nothing, yet its vacuum step lies 0.21 ± 0.05 V from that of the stack with no layer, for an unknown cause. So the zero of these shifts is unsure by about that much, and those from the blank were mostly more negative than the measured ones. This layer's mean shift is negative from the blank and positive from the stack with no layer, so the calculation doesn't show which way it moves a threshold.", "r2SCAN": {"vacuum_step_hafnia_less_silica_eV": -1.214, "slab_gap_eV": 2.239, "highest_filled_state_shares": {"O": 0.93, "Si": 0.02, "Hf": 0.04, "Mo": 0.01}, "lowest_empty_state_shares": {"O": 0.38, "Si": 0.0, "Hf": 0.04, "Mo": 0.58}, "threshold_shift_V": -0.318, "largest_force_left_eV_per_angstrom": 0.922, "dopants": {"Mo": {"effective_coordination_number": 4.04, "oxygen_bond_angstrom": 1.796, "share_of_its_oxygens_on_Si": 0.18, "share_of_its_oxygens_on_Hf": 0.65}}, "Si_O_Si_bridges": 44, "oxygens_on_one_Si": 8, "O_O_bonds": 0}, "structure_from_the_learned_potentials": {"cell_angstrom": [10.5, 10.5, 29.0], "elements": "O O O O O O Si O Si Si Si O O O O O Si Si Si O O O O O O Si Si Si O O O Si O O O O Si O O O O Si O O O O Si Si O O Si Si O O Si O O O O O Si Si Si Si O O O Si O O O Si O O Hf O O Hf Hf Hf O O O Hf O O O O Hf O O O Hf O O Hf O O O O Hf O Hf O O Hf O O O O O O Hf Hf Hf O Hf Hf O O O Hf Hf O Hf O O O Hf O Hf O O O O O O O O Hf Hf O O Hf O O O O Mo Mo O Mo O O Mo O O O O O", "tags": "0100011001001011101011011001110111101000011011110111000011000001101010102222111211211221221221212221112212222111221111111222111212112121212222111111111111111111", "positions_angstrom": [[2.609, 7.785, 8.482], [7.3, 4.704, 11.66], [5.663, 5.964, 8.699], [4.306, 8.141, 6.534], [8.296, 1.01, 6.37], [7.201, 7.032, 12.758], [7.954, 0.734, 11.26], [8.242, 5.737, 7.694], [5.286, 4.387, 8.633], [0.294, 5.704, 11.235], [10.488, 8.053, 6.648], [6.395, 3.799, 7.624], [3.002, 2.649, 12.033], [2.153, 3.563, 5.914], [5.484, 3.7, 10.06], [1.107, 9.656, 9.847], [2.626, 4.184, 11.69], [8.825, 5.439, 6.208], [1.247, 8.079, 9.356], [3.838, 4.085, 7.971], [4.583, 1.04, 10.462], [1.045, 8.421, 15.383], [0.274, 1.742, 6.204], [7.696, 2.277, 10.809], [5.224, 5.88, 14.286], [6.728, 1.001, 6.701], [0.624, 3.317, 6.448], [3.633, 5.638, 13.886], [7.692, 6.815, 10.044], [9.476, 0.287, 10.947], [6.477, 1.127, 8.329], [5.665, 0.29, 9.492], [1.256, 4.889, 12.285], [6.862, 10.292, 10.502], [5.625, 2.616, 12.337], [6.797, 8.0, 7.718], [0.887, 3.506, 9.562], [1.538, 8.068, 6.13], [9.853, 0.628, 8.398], [2.889, 5.972, 6.459], [6.051, 10.086, 6.277], [2.622, 8.07, 15.182], [0.839, 1.931, 10.003], [4.785, 4.361, 5.554], [4.107, 0.565, 13.078], [2.312, 4.124, 10.087], [4.321, 1.696, 11.959], [0.119, 0.474, 9.809], [9.567, 6.902, 5.91], [10.292, 4.52, 10.221], [3.298, 0.56, 14.514], [7.892, 6.211, 11.551], [9.976, 4.324, 5.878], [4.895, 9.647, 8.598], [7.15, 6.618, 8.511], [6.222, 2.207, 5.717], [2.853, 7.065, 13.892], [1.072, 6.981, 10.545], [7.487, 4.775, 5.445], [0.604, 3.731, 8.002], [3.409, 4.463, 6.437], [5.507, 8.925, 7.28], [6.265, 3.812, 6.003], [6.554, 3.356, 11.237], [3.332, 9.51, 14.959], [0.049, 7.833, 8.3], [8.783, 6.495, 14.966], [2.859, 7.511, 6.898], [9.465, 6.255, 11.934], [9.984, 9.557, 6.299], [8.766, 9.163, 14.73], [9.77, 0.587, 6.791], [8.91, 3.667, 21.541], [1.917, 8.918, 21.548], [7.16, 10.332, 22.026], [3.66, 1.272, 23.555], [7.303, 4.824, 19.813], [0.193, 0.729, 18.076], [1.961, 3.282, 19.353], [5.412, 2.419, 23.129], [5.056, 7.228, 18.606], [5.699, 2.11, 17.67], [3.666, 8.963, 23.506], [1.848, 8.895, 19.44], [5.984, 9.968, 17.74], [1.913, 6.196, 21.738], [7.163, 6.522, 23.551], [0.08, 4.722, 19.898], [7.162, 5.081, 22.025], [1.913, 3.668, 21.544], [5.363, 4.775, 17.914], [5.415, 3.665, 21.542], [3.662, 10.331, 22.03], [7.182, 7.704, 19.735], [8.912, 8.916, 21.545], [9.793, 8.003, 16.102], [0.164, 6.522, 23.553], [5.411, 0.944, 21.741], [7.162, 1.273, 23.551], [1.466, 2.183, 17.403], [0.38, 6.072, 18.469], [9.7, 1.243, 15.042], [8.911, 2.419, 23.126], [3.664, 3.714, 23.5], [7.263, 10.252, 19.769], [1.914, 7.667, 23.131], [1.913, 0.946, 21.74], [0.162, 1.274, 23.553], [3.664, 6.52, 23.551], [8.73, 1.647, 17.945], [9.399, 9.554, 17.531], [3.657, 4.819, 19.886], [0.162, 10.333, 22.029], [3.663, 5.081, 22.025], [8.952, 8.678, 19.388], [0.09, 10.136, 19.88], [5.512, 8.959, 19.443], [2.191, 2.784, 15.602], [7.062, 2.282, 19.632], [3.045, 4.494, 14.867], [1.975, 4.673, 17.863], [5.413, 7.668, 23.127], [1.912, 2.419, 23.129], [0.162, 8.964, 23.504], [5.23, 3.416, 19.423], [3.687, 9.715, 19.886], [1.636, 9.916, 17.814], [8.912, 0.943, 21.738], [3.628, 5.942, 17.834], [5.411, 8.916, 21.542], [6.899, 6.214, 18.383], [0.211, 3.809, 15.209], [5.413, 6.193, 21.736], [0.157, 2.222, 19.568], [7.16, 8.965, 23.501], [8.893, 7.062, 17.994], [7.162, 3.716, 23.503], [3.63, 2.27, 19.412], [0.159, 3.715, 23.5], [0.162, 5.083, 22.026], [8.913, 7.668, 23.13], [8.913, 6.195, 21.739], [0.11, 7.624, 19.761], [8.896, 3.283, 19.427], [2.216, 7.056, 18.768], [0.232, 6.221, 16.472], [7.2, 0.767, 15.976], [6.132, 8.493, 14.726], [8.28, 0.365, 14.641], [6.682, 6.934, 14.607], [6.76, 6.521, 16.382], [9.37, 4.762, 15.797], [3.867, 1.662, 15.579], [8.001, 4.005, 15.133], [6.938, 0.989, 18.057], [3.772, 5.135, 12.321], [9.15, 4.425, 17.656], [3.342, 7.198, 16.348], [7.743, 0.644, 12.89], [1.81, 1.269, 14.373]]}, "structure_after_r2SCAN": {"cell_angstrom": [10.5, 10.5, 29.0], "elements": "O O O O O O Si O Si Si Si O O O O O Si Si Si O O O O O O Si Si Si O O O Si O O O O Si O O O O Si O O O O Si Si O O Si Si O O Si O O O O O Si Si Si Si O O O Si O O O Si O O Hf O O Hf Hf Hf O O O Hf O O O O Hf O O O Hf O O Hf O O O O Hf O Hf O O Hf O O O O O O Hf Hf Hf O Hf Hf O O O Hf Hf O Hf O O O Hf O Hf O O O O O O O O Hf Hf O O Hf O O O O Mo Mo O Mo O O Mo O O O O O", "tags": "0100011001001011101011011001110111101000011011110111000011000001101010102222111211211221221221212221112212222111221111111222111212112121212222111111111111111111", "positions_angstrom": [[2.609, 7.785, 8.482], [7.274, 4.747, 11.7], [5.663, 5.964, 8.699], [4.306, 8.141, 6.534], [8.296, 1.01, 6.37], [7.095, 7.192, 12.581], [7.997, 0.776, 11.231], [8.242, 5.737, 7.694], [5.286, 4.387, 8.633], [0.281, 5.728, 11.234], [10.488, 8.053, 6.648], [6.395, 3.799, 7.624], [3.033, 2.701, 11.949], [2.153, 3.563, 5.914], [5.507, 3.714, 10.062], [1.132, 9.672, 9.821], [2.628, 4.224, 11.632], [8.825, 5.439, 6.208], [1.249, 8.089, 9.351], [3.838, 4.085, 7.971], [4.581, 1.08, 10.391], [0.671, 8.25, 14.973], [0.274, 1.742, 6.204], [7.739, 2.325, 10.816], [5.146, 6.084, 14.214], [6.728, 1.001, 6.701], [0.624, 3.317, 6.448], [3.569, 5.747, 13.797], [7.726, 6.812, 10.018], [9.497, 0.29, 10.911], [6.477, 1.127, 8.329], [5.67, 0.292, 9.481], [1.265, 4.907, 12.26], [6.863, 10.342, 10.527], [5.642, 2.586, 12.315], [6.797, 8.0, 7.718], [0.872, 3.526, 9.56], [1.538, 8.068, 6.13], [9.853, 0.628, 8.398], [2.889, 5.972, 6.459], [6.051, 10.086, 6.277], [2.292, 8.102, 14.894], [0.85, 1.95, 9.996], [4.785, 4.361, 5.554], [4.012, 0.561, 12.946], [2.295, 4.18, 10.04], [4.318, 1.716, 11.889], [0.148, 0.488, 9.789], [9.567, 6.902, 5.91], [10.277, 4.537, 10.226], [3.079, 0.623, 14.3], [7.881, 6.242, 11.532], [9.976, 4.324, 5.878], [4.895, 9.647, 8.598], [7.15, 6.618, 8.511], [6.222, 2.207, 5.717], [2.717, 7.116, 13.631], [1.058, 7.001, 10.545], [7.487, 4.775, 5.445], [0.604, 3.731, 8.002], [3.409, 4.463, 6.437], [5.507, 8.925, 7.28], [6.265, 3.812, 6.003], [6.569, 3.38, 11.249], [2.897, 9.583, 14.712], [0.049, 7.833, 8.3], [8.567, 6.028, 14.736], [2.859, 7.511, 6.898], [9.446, 6.274, 11.945], [9.984, 9.557, 6.299], [8.299, 8.792, 14.47], [9.77, 0.587, 6.791], [8.746, 3.492, 21.151], [1.753, 8.743, 21.158], [6.996, 10.156, 21.636], [3.496, 1.097, 23.165], [7.084, 4.663, 19.404], [0.019, 0.491, 17.603], [1.824, 3.04, 18.982], [5.248, 2.244, 22.739], [4.86, 7.079, 18.192], [5.638, 2.106, 17.304], [3.501, 8.788, 23.116], [1.688, 8.687, 19.05], [5.672, 9.958, 17.425], [1.749, 6.021, 21.348], [6.999, 6.347, 23.16], [-0.075, 4.48, 19.509], [6.998, 4.906, 21.635], [1.748, 3.493, 21.154], [5.25, 4.716, 17.416], [5.251, 3.49, 21.152], [3.497, 10.156, 21.64], [6.99, 7.549, 19.34], [8.748, 8.741, 21.154], [9.518, 7.624, 15.812], [-0.001, 6.347, 23.163], [5.246, 0.769, 21.351], [6.998, 1.098, 23.161], [1.339, 1.964, 17.105], [0.278, 5.863, 18.136], [9.767, 0.637, 15.3], [8.747, 2.244, 22.736], [3.499, 3.539, 23.11], [7.075, 10.07, 19.426], [1.75, 7.492, 22.74], [1.748, 0.771, 21.35], [-0.003, 1.099, 23.163], [3.5, 6.345, 23.161], [8.525, 1.396, 17.645], [9.178, 9.236, 17.176], [3.542, 4.678, 19.466], [-0.002, 10.158, 21.639], [3.498, 4.906, 21.635], [8.812, 8.447, 19.042], [-0.079, 9.931, 19.467], [5.312, 8.799, 19.048], [2.086, 2.861, 15.456], [6.874, 2.094, 19.377], [3.07, 4.679, 14.923], [1.886, 4.416, 17.454], [5.249, 7.493, 22.736], [1.748, 2.244, 22.738], [-0.003, 8.789, 23.114], [5.103, 3.358, 19.012], [3.499, 9.55, 19.508], [1.437, 9.659, 17.395], [8.748, 0.768, 21.348], [3.457, 5.813, 17.318], [5.246, 8.741, 21.152], [6.728, 6.102, 17.98], [0.178, 3.682, 14.872], [5.249, 6.018, 21.346], [-0.014, 1.994, 19.17], [6.995, 8.79, 23.111], [8.779, 6.74, 17.741], [6.998, 3.54, 23.113], [3.54, 2.126, 19.058], [-0.005, 3.54, 23.11], [-0.002, 4.908, 21.636], [8.749, 7.493, 22.74], [8.749, 6.02, 21.349], [-0.017, 7.419, 19.418], [8.761, 3.066, 19.073], [2.088, 6.823, 18.434], [0.129, 6.005, 16.182], [7.056, 0.566, 15.67], [5.574, 8.793, 14.202], [8.299, 0.113, 14.578], [6.43, 7.365, 14.338], [6.754, 7.17, 16.122], [9.167, 4.409, 15.408], [3.698, 1.66, 15.4], [8.011, 3.343, 14.757], [6.736, 0.88, 17.831], [3.781, 5.15, 12.281], [8.931, 4.122, 17.252], [3.069, 7.298, 16.072], [7.909, 0.672, 12.874], [1.676, 1.451, 14.089]]}, "run_times": ["melt and quench of 2 cells with the learned potential PET-MAD, 64 runs (160 atoms): 2,015 to 5,347 s each on 4 vCPUs (AMD EPYC, Intel Xeon).", "r²SCAN relaxation, 128 runs (160 atoms): 120 to 696 s each on 16 vCPUs (AMD EPYC, Intel Xeon).", "HSE06 single point, 4 runs (160 atoms): 704 to 788 s each on 16 vCPUs (AMD EPYC, Intel Xeon)."]}